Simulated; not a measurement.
{"formula": "VTeS", "space_group": "P3m1", "property": "band gap", "method": {"name": "HSE06, without phonons or spin–orbit coupling", "program": "dft", "known_error": "In our tests HSE06 left no gap in two magnets that are measured to have one of about 1 eV or more."}, "notes": ["The calculation keeps the crystal's symmetry, so it could miss a gap that needs orbitals or charges to order, or atoms to pair.", "The remaining notes are on the crystal's structure and ground state.", "Without a U, r²SCAN+rVV10 can turn an insulating sulfide or selenide with moments into a metal, as r²SCAN did GaV₄S₈ in our tests, though most such metals had no gap in HSE06 either.", "r²SCAN+rVV10 can give a metal moments that are too large, or that the real one lacks, and can choose the wrong order."], "caution": "The crystal's structure or ground state is in some doubt; see the notes after the results.", "structure": {"cell": {"a": 3.466, "c": 6.374}, "sites": [["V", "1a", 0, 0, 0], ["Te", "1b", "1/3", "2/3", 0.3005], ["S", "1c", "2/3", "1/3", 0.8095]], "relaxed_in": "r²SCAN+rVV10", "starting_structure": "a calculated one from the Alexandria database"}, "values": {"band_gap_eV": 0.0}, "ground_state": {"method": "r²SCAN+rVV10", "program": "dft", "energy_above_hull_meV_per_atom": 144, "band_gap_eV": 0.0, "band_gap_with_spin_orbit_eV": 0.0, "magnetic_order": "antiferromagnetic"}, "notes_on_the_results": {"notes": ["The remaining notes are on the crystal's structure and ground state.", "Another structure of this formula, one from Alexandria in space group C2/m, lies 38 meV per atom below the crystal.", "In its magnetic order, a distortion strains the crystal by up to 1.3% and shifts atoms by up to 0.05 Å, which is averaged out in the structure that is given."]}, "run_times": {"this_property": ["HSE06 single point with band energies (12 atoms, 72 k-points, bands at 10 k-points, spin-polarised): 3.5 min on 16 vCPUs (Intel Xeon).", "HSE06 single point with band energies (12 atoms, 72 k-points, bands at 10 k-points, spin-polarised): 1.9 min on 32 vCPUs (Intel Xeon).", "PBEsol+U single point, 6 runs (12 atoms, 12 k-points, spin-polarised): 12 s each on 4 vCPUs (Intel Xeon), summing to 72 s.", "PBEsol+U search for the lowest filling of the orbitals (12 atoms, 12 k-points, spin-polarised, light settings): 2.4 min on 4 vCPUs (Intel Xeon).", "Together these used 2.2 vCPU-hours."]}}